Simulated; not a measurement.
{"formula": "Bi2CdS4", "space_group": "C2/m", "property": "an insulator's quasiparticle gap, as photoemission measures it", "method": {"name": "a repeat of G₀W₀, starting from the crystal as relaxed in r²SCAN+rVV10", "program": "VASP 6.6.1", "settings": {"start": "r²SCAN"}, "as_run": ["G₀W₀ was repeated only on a coarser k-mesh and with the smaller bases, with no estimate of the repeat's own error. The corrections for finer meshes and for the largest basis are our DFT code's in both results, and are unchecked."], "by_quantity": ["band gap, least direct gap: G₀W₀ from r²SCAN"], "the_first_calculation_in_general": "One step of many-body perturbation theory corrects a starting functional's band edges for screened exchange and correlation. Excitons, phonons and spin–orbit coupling, which usually lower absorption edges, are left out. Started from r²SCAN it averaged 0.1 eV above 24 simple solids' measured gaps, and started from HSE06 0.3, scattering by 0.2. From r²SCAN, shallow filled d levels left gaps too narrow, by 1.4 eV in CuCl and 0.5 in ZnO, probably partly because our basis is incomplete. Our DFT code calculates the quasiparticle levels. Our own scripts extrapolate them in plane waves and k-points, interpolate the corrections onto the crystal's denser bands, and for heavy atoms may estimate spin–orbit coupling from its effect in r²SCAN."}, "caution": "Some of these results are doubtful; see the notes after them.", "values": {"band_gap_by_G₀W₀_from_r²SCAN_in_eV": 2.05, "least_direct_gap_by_G₀W₀_from_r²SCAN_in_eV": 2.22, "excess_of_the_least_direct_gap_over_the_band_gap_by_G₀W₀_from_r²SCAN_in_eV": 0.16}, "structure": {"cell": {"a": 13.032, "b": 3.976, "c": 14.695, "beta": 116.31}, "sites": [["Bi", "4i", 0.2157, 0, 0.3683], ["Bi", "4i", 0.3485, 0, 0.1414], ["Cd", "2a", 0, 0, 0], ["Cd", "2c", 0, 0, 0.5], ["S", "4i", 0.0054, 0, 0.1762], ["S", "4i", 0.1761, 0, 0.6828], ["S", "4i", 0.3348, 0, 0.9573], ["S", "4i", 0.3933, 0, 0.5565]], "relaxed_in": "r²SCAN+rVV10", "starting_structure": "a calculated one from the Open Quantum Materials Database"}, "notes_on_the_results": {"notes": ["VASP repeated G₀W₀ from r²SCAN on the ground state's structure, with its own PAW files, on 5 k-points. A band edge lies off that mesh, so the two codes are taken to differ there as they do on it. VASP also repeated the runs that extrapolate the basis, up to a cutoff of 165 eV in the screening, on a coarse mesh. The corrections for finer meshes and higher cutoffs are our DFT code's.", "Band gap by G₀W₀: 2.05 eV with VASP's runs in place of those of our DFT code, against 2.02 from our DFT code alone. The least direct gap is 2.22 eV, against 2.18.", "G₀W₀ was repeated only on a coarser k-mesh and with the smaller bases, with no estimate of the repeat's own error. The corrections for finer meshes and for the largest basis are our DFT code's in both results, and are unchecked."]}, "run_times": {"this_calculation": ["VASP, G₀W₀@r²SCAN quasiparticle energies with their ground state, 3 runs (14 atoms): from 12 min (4 k-points, 928 bands, 105 eV screening cutoff) to 20 min (5 k-points, 864 bands, 100 eV screening cutoff) on 16 vCPUs (AMD EPYC), summing to 47 min.", "VASP, G₀W₀@r²SCAN quasiparticle energies with their ground state (14 atoms, 4 k-points, 1,740 bands, 165 eV screening cutoff): 20 min on 60 vCPUs (AMD EPYC).", "Together these used 33 vCPU-hours."]}}